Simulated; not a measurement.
{"formula": "SrLaY2Ru", "space_group": "P4/mmm", "property": "Bader charges", "method": {"name": "r²SCAN, with Bader's analysis of the density", "program": "our DFT code", "known_error": "In our tests on over 100 crystals, our DFT code's and VASP's mean charges of an element differed by 0.01 e in the median, and by about 0.3 e at most, in perchlorates, where our DFT code's match a calculation with all the electrons."}, "notes": ["A Bader charge is not an oxidation state: in a salt it's usually smaller, and in an alloy it also counts how the atoms share the space.", "Our own script averages the atoms' charges, and gives any maximum of the density on a bond between two like atoms of a non-metal or metalloid to those atoms.", "Electrons between the atoms, as in an electride, count as an atom's unless the density has a maximum there."], "structure": {"cell": {"a": 5.574, "c": 5.578}, "sites": [["Sr", "1a", 0, 0, 0], ["La", "1c", 0.5, 0.5, 0], ["Y", "2e", 0, 0.5, 0.5], ["Ru", "1d", 0.5, 0.5, 0.5]], "relaxed_in": "r²SCAN", "starting_structure": "a calculated one from the Alexandria database"}, "values": {"mean_charges_e": {"Sr": 0.97, "La": 0.7, "Y": 0.67, "Ru": -3.03}, "mean_basin_volumes_Å3": {"Sr": 27.7, "La": 33.8, "Y": 32.9, "Ru": 46.0}}, "ground_state": {"method": "r²SCAN", "program": "our DFT code", "energy_above_hull_meV_per_atom": 88, "magnetic_order": "none"}, "run_times": {"this_property": ["Our DFT code, r²SCAN single point with Bader charges (5 atoms, 500 k-points): 17 s on 4 vCPUs (Intel Xeon)."]}}